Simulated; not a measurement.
{"formula": "Y2S", "space_group": "P4/nmm", "property": "relaxed structure and formation energy", "method": {"name": "r²SCAN+rVV10", "program": "dft", "known_error": "On compounds with a large volume per atom in our tests, it missed measured formation enthalpies by 0.06 eV per atom and volumes by 1.7% on average. Its competing phases and elements may have used any of our builds. Put on one zero, their energies agreed within 0.13 meV per atom in nine of ten, but about one magnetic run in fifty ended in another state."}, "notes": ["The hull is built from a list of measured and predicted phases of these elements, in the same method. Most of those were relaxed by a learned potential and then loosely by DFT, which in a few left the potential's cell as it was.", "In our tests the cohesive energies of 22 transition metals missed by 0.4 eV per atom on average, and a compound carries its elements' errors in proportion.", "The states at the Fermi level are averaged over about 0.1 eV.", "A label such as Y1 counts that element's sites, in the structure's order.", "Our list of phases has no other structure of this formula, so none was compared."], "caution": "Some of these results are doubtful; see the notes after them.", "values": {"formation_energy_eV_per_atom": -1.536, "energy_above_hull_meV_per_atom": 9, "cohesive_energy_eV_per_atom": 5.46, "band_gap_eV": 0.0, "states_at_fermi_level_per_eV_per_atom": 0.34, "unenhanced_sommerfeld_coefficient_mJ_per_K2_per_mol_of_atoms": 0.79, "density_g_per_cm3": 4.54, "volume_Å3_per_atom": 25.61, "magnetic_order": "antiferromagnetic", "kind_of_order_is_decided_in_this_method": true, "net_moment_μB_per_formula_unit": 0.0, "dimensions_of_bonding": 3, "is_polar": false, "nearest_neighbours_Å": {"Y–S": 2.72}, "neighbours": {"Y1": "1 S at 2.74 Å and 4 Y at 3.47 Å", "Y2": "5 S (1 at 2.72 and 4 at 2.76 Å) [YS₅ square pyramid]", "S": "6 Y (1 at 2.72, 1 at 2.74 and 4 at 2.76 Å) [SY₆ octahedron, angles 86 to 94°]"}, "lowest_mixture_of_other_formulas": [{"formula": "Y6S5", "space_group": "C2/m", "share_of_atoms": 0.733, "formation_energy_eV_per_atom": -2.107, "structure_is_from": "Alexandria"}, {"formula": "Y", "share_of_atoms": 0.267}], "energy_above_that_mixture_meV_per_atom": 9}, "structure": {"origin_choice": 2, "cell": {"a": 3.895, "c": 10.13}, "sites": [["Y", "2c", 0.25, 0.25, 0.104], ["Y", "2c", 0.25, 0.25, 0.6429], ["S", "2c", 0.25, 0.25, 0.3749]], "relaxed_in": "r²SCAN+rVV10", "before_relaxation": {"source": "a calculated one from the Open Quantum Materials Database", "space_group": "P4/nmm", "origin_choice": 2, "cell": {"a": 3.904, "c": 10.184}, "sites": [["Y", "2c", 0.25, 0.25, 0.1039], ["Y", "2c", 0.25, 0.25, 0.64], ["S", "2c", 0.25, 0.25, 0.3731]]}}, "notes_on_the_results": {"notes": ["DFT reaches this structure both by itself and after a learned potential has taken the relaxation's first steps. No distortion of lower symmetry was looked for, except any that an order of spins or orbitals brings, so the crystal may be unstable against one.", "Through its 1 S, Y1 shares corners with 5 Y (Y–S–Y 86 to 180°). Through its 5 S, Y2 shares edges with 8 Y, and corners with 9 Y (Y–S–Y 86 to 180°).", "The formation energy is relative to hcp Y (ferromagnetic in r²SCAN+rVV10, unlike the real metal; the moments lower that metal by about 40 meV per Y atom) and orthorhombic S₈.", "Only some starts reach its moments, and DFT often gives such a metal moments that the real one lacks, so this one's may not be real."]}, "run_times": {"relaxation_and_ground_state": ["The learned potential PET-MAD, first guess at the structure, which DFT may not use (6 atoms): 14 s on 4 vCPUs (Intel Xeon).", "r²SCAN+rVV10 single point, 22 runs: from 6 s (6 atoms, 200 k-points, light settings) to 39 s (12 atoms, 100 k-points, spin-polarised, light settings) on 4 vCPUs (AMD EPYC), summing to 6.3 min.", "r²SCAN+rVV10 single point, 6 runs (spin-polarised): from 8 s (12 atoms, 100 k-points, light settings) to 51 s (24 atoms, 64 k-points, light settings) on 16 vCPUs (AMD EPYC), summing to 2.2 min.", "r²SCAN+rVV10 relaxation, 3 runs (6 atoms): from 12 s to 16 s (both of those: 256 k-points, 5 steps) on 4 vCPUs (AMD EPYC), summing to 41 s.", "r²SCAN+rVV10 relaxation, 4 runs (spin-polarised): from 10 s (6 atoms, 256 k-points, 4 steps) to 14 s (12 atoms, 128 k-points, 5 steps) on 16 vCPUs (AMD EPYC), summing to 48 s.", "r²SCAN+rVV10 single point with band energies (12 atoms, 324 k-points, bands at 96 k-points, spin-polarised): 13 s on 16 vCPUs (AMD EPYC).", "Together these used 80 vCPU-minutes."]}}